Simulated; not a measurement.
{"formula": "B4C", "space_group": "Cm", "property": "an insulator's gap by self-consistent GW, with excitons in the screening", "method": {"name": "QSGW with the vertex, starting from the crystal as relaxed in r²SCAN", "program": "VASP 6.6.1; our DFT code", "as_run": ["QSGW with the vertex, by VASP on top of our DFT code's G₀W₀, on the structure that r²SCAN relaxed in our DFT code, without spin–orbit coupling or phonons. Starting from HSE06, the levels and orbitals are iterated in both G and the screening, first plainly and then with the attraction between electrons and holes in the screening."], "by_quantity": ["band gap, least direct gap: QSGW with the vertex"], "in_general": "Quasiparticle self-consistent GW, with a vertex that adds the attraction between electrons and holes to its screening, and so removes most of plain QSGW's excess. A like method missed measured gaps by 0.3 eV on average over 101 crystals (Großmann and colleagues, 2025). Spin–orbit coupling and phonons, which both narrow gaps, are left out. Our DFT code calculates the first step and VASP the further cycles. Our own scripts extrapolate the first step in plane waves and k-points, add the cycles' change, corrected for their coarse mesh, and interpolate onto denser bands.", "caveats": ["The vertex's step is from 16 k-points, with 24 filled bands and 26 empty ones. The numerical error is about ±0.15 eV, its largest part from the vertex's bands and cycles.", "Real boron carbide has mostly B₁₁C icosahedra and C–B–C chains, and is rhombohedral because the C takes different places in different icosahedra. In this ordered monoclinic model it always takes the same."]}, "notes": ["QSGW with the vertex, by VASP on top of our DFT code's G₀W₀, on the structure that r²SCAN relaxed in our DFT code, without spin–orbit coupling or phonons. Starting from HSE06, the levels and orbitals are iterated in both G and the screening, first plainly and then with the attraction between electrons and holes in the screening.", "The attraction between electrons and holes makes the electrons screen more strongly, and that is what narrows the gap."], "values": {"band_gap_by_QSGW_with_the_vertex_in_eV": 4.16, "least_direct_gap_by_QSGW_with_the_vertex_in_eV": 4.49}, "structure": {"cell": {"a": 8.753, "b": 5.594, "c": 5.045, "beta": 118.8}, "sites": [["B", "2a", 0, 0, 0], ["B", "2a", 0.1852, 0, 0.6568], ["B", "2a", 0.3834, 0, 0.6312], ["B", "2a", 0.6939, 0, 0.8083], ["B", "4b", 0.0249, 0.1625, 0.324], ["B", "4b", 0.1327, 0.2568, 0.1185], ["B", "4b", 0.2509, 0.2543, 0.5141], ["B", "4b", 0.3566, 0.161, 0.304], ["C", "2a", 0.1965, 0, 0.9944], ["C", "2a", 0.5729, 0, 0.9232], ["C", "2a", 0.8177, 0, 0.701]], "relaxed_in": "r²SCAN", "starting_structure": "a calculated one from the Materials Project"}, "notes_on_the_results": {"notes": ["Band gap by QSGW with the vertex: 4.16 eV, indirect, from the zone-boundary point k = (1, 0, 0) to the zone-boundary point k = (0, 0, 0.5). The least direct gap is 4.49 eV, at the zone-boundary point k = (1, 0, 0). Here k is in the reciprocal axes of the conventional cell.", "Between the two edge states HSE06 gives a gap of 3.80 eV, one step of GW from it gives 4.22, QSGW gives 4.35 and QSGW with the vertex gives 4.16."], "on_the_method": {"uncertainty_of_the_calculation": {"band gap": "0.15 eV"}}}, "run_times": {"this_calculation": ["Our DFT code, G₀W₀@HSE06 quasiparticle energies with their ground state (15 atoms, 32 k-points, 270 bands, 100 eV screening cutoff): 10 min on 4 vCPUs (Intel Xeon).", "Our DFT code, G₀W₀@HSE06 quasiparticle energies with their ground state (15 atoms, 4×4×4 k-mesh, 270 bands, 100 eV screening cutoff): 3.3 min on 16 vCPUs (AMD EPYC).", "Our DFT code, G₀W₀@r²SCAN quasiparticle energies with their ground state, 3 runs (15 atoms, 4 k-points): from 10 s (270 bands, 100 eV screening cutoff) to 1.9 min (1,054 bands, 260 eV screening cutoff) on 4 vCPUs (Intel Xeon), summing to 2.5 min.", "Our DFT code, G₀W₀@r²SCAN quasiparticle energies with their ground state (15 atoms, 4 k-points, 1,990 bands, 400 eV screening cutoff): 8.9 min on 16 vCPUs (Intel Xeon)."]}}